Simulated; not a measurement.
{"formula": "Pt2HfGa", "space_group": "P6_3/mmc", "property": "relaxed structure and formation energy", "method": {"name": "r²SCAN", "program": "our DFT code", "known_error": "On alloys and other crystals with few anions or none in our tests, it missed measured formation enthalpies by 0.05 eV per atom and volumes by 1.5% on average. Its competing phases and elements may have used any of our builds. Put on one zero, their energies agreed within 0.13 meV per atom in nine of ten, but about one magnetic run in fifty ended in another state."}, "notes": ["A learned potential took the relaxation's first steps, and DFT finished it. No distortion of lower symmetry was looked for, except any that an order of spins or orbitals brings, so the crystal may be unstable against one.", "The values with spin–orbit coupling rest on a further run, with no atom moved. All the others leave it out. In our tests on six compounds, our DFT code and VASP differed by 0.01 eV per atom on average in the coupling's effect on the formation energy.", "The hull is built from a list of measured and predicted phases of these elements, in the same method. Most of those were relaxed by a learned potential and then loosely by DFT, which in a few left the potential's cell as it was.", "In our tests the cohesive energies of 22 transition metals missed by 0.4 eV per atom on average, and a compound carries its elements' errors in proportion.", "The states at the Fermi level are averaged over about 0.1 eV.", "The formation energy is relative to fcc Pt, hcp Hf and α-Ga."], "structure": {"cell": {"a": 4.273, "c": 8.605}, "sites": [["Pt", "4f", "1/3", "2/3", 0.5884], ["Hf", "2c", "1/3", "2/3", 0.25], ["Ga", "2a", 0, 0, 0]], "relaxed_in": "r²SCAN", "before_relaxation": {"source": "a calculated one from the Alexandria database", "space_group": "P6_3/mmc", "cell": {"a": 4.306, "c": 8.64}, "sites": [["Pt", "4f", "1/3", "2/3", 0.5891], ["Hf", "2c", "1/3", "2/3", 0.25], ["Ga", "2a", 0, 0, 0]]}}, "values": {"formation_energy_eV_per_atom": -1.076, "energy_above_hull_meV_per_atom": 0, "cohesive_energy_eV_per_atom": 6.22, "band_gap_eV": 0.0, "states_at_fermi_level_per_eV_per_atom": 0.41, "unenhanced_sommerfeld_coefficient_mJ_per_K2_per_mol_of_atoms": 0.98, "density_g_per_cm3": 15.59, "volume_Å3_per_atom": 17.0, "magnetic_order": "none", "formation_energy_with_spin_orbit_eV_per_atom": -1.065, "band_gap_with_spin_orbit_eV": 0.0, "states_at_fermi_level_with_spin_orbit_per_eV_per_atom": 0.39, "dimensions_of_bonding": 3, "is_polar": false, "nearest_neighbours_Å": {"Pt–Ga": 2.58, "Pt–Hf": 2.83}, "neighbours": {"Pt": "3 Ga at 2.58 Å, 4 Pt (1 at 2.78 and 3 at 2.90 Å) and 4 Hf (3 at 2.83 and 1 at 2.91 Å)", "Hf": "8 Pt (6 at 2.83 and 2 at 2.91 Å) and 6 Ga at 3.27 Å", "Ga": "6 Pt at 2.58 Å and 6 Hf at 3.27 Å"}, "lowest_mixture_of_other_formulas": [{"formula": "HfPtGa", "space_group": "P-62c", "share_of_atoms": 0.45, "formation_energy_eV_per_atom": -1.044, "structure_is_from": "the Materials Project"}, {"formula": "HfPt3", "space_group": "P6_3/mmc", "share_of_atoms": 0.4, "formation_energy_eV_per_atom": -1.15, "structure_is_from": "the Materials Project"}, {"formula": "PtGa2", "space_group": "Fm-3m", "share_of_atoms": 0.15, "formation_energy_eV_per_atom": -0.63, "structure_is_from": "the Materials Project"}], "energy_above_that_mixture_meV_per_atom": -52}, "notes_on_the_results": {"notes": ["Another structure of this formula, one built by analogy in space group Fm-3m, lies 174 meV per atom above the crystal.", "The relaxed crystal is itself among the listed phases, one from Alexandria.", "No lower state came from starting with parallel spins."]}, "run_times": {"relaxation_and_ground_state": ["The learned potential PET-MAD, first guess at the structure, which DFT may not use (8 atoms): 14 s on 4 vCPUs (AMD EPYC).", "Our DFT code, r²SCAN single point, 5 runs (8 atoms): from 8 s (256 k-points, light settings) to 18 s (864 k-points) on 4 vCPUs (AMD EPYC), summing to 64 s.", "Our DFT code, r²SCAN relaxation (8 atoms, 405 k-points, 5 steps): 20 s on 4 vCPUs (AMD EPYC).", "Our DFT code, r²SCAN single point with band energies (8 atoms, 405 k-points, bands at 147 k-points): 23 s on 4 vCPUs (AMD EPYC).", "Our DFT code, r²SCAN single point with density of states (8 atoms, 196 k-points, 1,568-point k-mesh for the density of states): 17 s on 4 vCPUs (AMD EPYC).", "Our DFT code, r²SCAN+SOC single point with density of states (8 atoms, 196 k-points, 1,568-point k-mesh for the density of states): 18 s on 16 vCPUs (AMD EPYC).", "Together these used 14 vCPU-minutes."]}}